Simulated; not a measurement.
{"step": "Rh(hfac)(CO)2* → Rh(CF3C(O)CC(CF3)O)(CO)2* + H*", "covered_by": "CO*, 10 in the cell, or 5.6 a nm²", "abbreviations": {"hfac": "hexafluoroacetylacetonate, C5HO2F6"}, "face": "Rh(211)", "about": "Part of a network of reactions for the thermal atomic layer deposition of Rh on itself. The slab was cut from the crystal at rev-vdW-DF2's lattice (a = 3.811 Å), and is 8.4 Å thick, with its lowest 50% of atoms held. It has (111) terraces three atoms wide, between (100) steps. In rev-vdW-DF2's tests of this slab with Cl, CO and an adatom, a finer k-mesh than the energies' moved an energy of adsorption by up to 0.02 eV (1.3%), a wider cell (where the site was the same) by 0.006 eV (0.4%), and more held layers by 0.03 eV (1.7%), where the percentages are of those energies' mean size. The clean slab has no moment in rev-vdW-DF2, but r²SCAN+rVV10 has a magnetic state that is 2 meV an atom lower, which isn't used.", "method": "Plane-wave PAW DFT in our DFT code. rev-vdW-DF2 made the structures and vibrations, from starts that learned potentials proposed, and r²SCAN+rVV10, optB88-vdW and RPBE are single points on those structures. optB88-vdW is close kin to rev-vdW-DF2, so their agreement shows little. RPBE has no dispersion, so it binds large fragments too weakly, to the slab and to each other. A star marks what is adsorbed. Energies are electronic, with no zero-point energy unless they say so. PET-MAD ran with D3 dispersion. The slab is Rh120, with its lowest 60 atoms held, in a cell of 1.78 nm² by 25 Å, with a dipole correction. Its k-mesh is 2×2 shifted for structures and 2×2 shifted for energies, which are extrapolated from a Gaussian smearing of 0.2 eV. Each energy had a search for lower electronic states. rev-vdW-DF2's also tested for a magnet, and the other methods have spin only where it found one. In a bond or a structure the slab's atoms are marked (s) and the layer's (l), and z is from the slab's highest atom under the layer alone. Atoms count as bonded within 1.22 times the sum of their covalent radii plus 0.1 Å, and hollows of different stacking aren't told apart. Wavenumbers are with the slab held still, so by the reduced mass the stretch of a bond to one of its atoms is too low, by up to about half where that atom is much the lighter. The layer is held still too, so the stretch of a heavy atom's bond to one of its light atoms can be several times too low. The layer's copies are spectators, and whatever the equation names is added to them. Every structure has that same count, which stay whole on the slab but are arranged anew, and its energy is taken against the layer alone, as its own search arranged it, which needn't be the lowest way. What is added can squeeze the spectators into the rest of a small cell, which can cost more than on a wide face at this coverage. Only a metal atom that is added, bare or in a complex, may bond to spectators, and not if one of its ligands is their like. Any other bond to one counts as another species, and so as another step. Whether such a layer would form, or last at a process's temperature, isn't tested here. Each reactant and product is at its lowest found, in a cell of its own with the whole layer. But Rh(hfac)(CO)2* was sought by landing the free molecule, so a lower form may lie behind a barrier. A path may pass through such a form, and the values still count from the given one.", "the_layer_alone_in_rev-vdW-DF2": {"copies_by_their_bonds": {"C to 2 Rh": 10}}, "search": "The learned potential PET-MAD began 18 scans and 40 guesses with the bonds half made, tried tops in 96 further arrangements of the spectators, and refined the lowest. DFT tried 3 of its lowest paths, and a lower one may exist. Moves between sites, of the spectators too, are taken to be faster than the step.", "known_errors": ["Against 15 barriers of small molecules on Ru, Rh, Ir and NiAl, derived from measurements (three are those of functionals that match molecular beams, one of them RPBE), the mean absolute error was 0.41 eV (46% of the mean size) in rev-vdW-DF2, 0.50 (55%) in r²SCAN+rVV10, 0.35 (39%) in optB88-vdW and 0.16 (18%) in RPBE. On average rev-vdW-DF2 put the 7 from the gas 0.56 eV (77%) too low, the 5 splittings on the surface 0.29 eV (31%) too low and the 3 recombinations 0.28 eV (22%) too high. In rev-vdW-DF2, 29 differences between them of over 0.2 eV (0.87 on average) were 58% off, and 86% had the right sign. So rev-vdW-DF2 missed our pass mark (0.2 eV and 25%, with differences under 50% off and 85% right in sign). RPBE met it. Trends between faces are barely tested. No measured case had a halogen, a precursor or a large ligand, or was on Mo or a silicide.", "In all 26 whole reactions that were checked against tabulated enthalpies (of metal halides, carbonyls and RuO₄), all four methods put the way from the gaseous precursor to the film too far uphill, by a mean 1.6 to 1.9 eV a molecule (47% to 57% of the mean size). Their spread doesn't show this error, and how it's shared among the steps is unknown.", "That check is of clean faces. Among spectators only two values were checked, water's binding among O on Ru and CO's barrier to burning among O on Rh (with 0.44 of a layer, against the measured 0.5), and the mean absolute error was 0.18 eV (20% of the mean size) in rev-vdW-DF2, 0.33 (37%) in r²SCAN+rVV10, 0.18 (21%) in optB88-vdW and 0.27 (30%) in RPBE. These are too few for a pass.", "A lower arrangement may exist. A fragment that is no step's reactant has seldom had such a start.", "Of 161 random states and tops on covered faces, a search twice as long from another seed found one lower by over 0.1 eV for 29 (18%), by 1.12 eV at most, and only a higher one for 25. It found one for 1 of the 2 that had none.", "In 14 random cases with no spin in the narrower cells, VASP's r²SCAN+rVV10 gave the saddles' heights over their two ends within 0.008 eV of this program's on average (1.0% of their mean size), and 0.04 eV at worst."], "outcome": "The top is a saddle that was converged on DFT's forces, with a negative curvature along its mode. DFT relaxations from its two sides gave the structures before and after it. Those could stop at 0.05 eV/Å, so either may be a shelf and no true minimum.", "top_above_the_reactants_eV": {"covered": {"rev-vdW-DF2": 0.98, "r²SCAN+rVV10": 1.02, "optB88-vdW": 1.1, "RPBE": 1.08, "range": "0.12 eV, 11% of their mean size (0.12 eV without RPBE)"}, "clean": {"rev-vdW-DF2": 1.41, "r²SCAN+rVV10": 1.39, "optB88-vdW": 1.52, "RPBE": 1.71}}, "top_above_the_free_molecule_eV": {"covered": {"rev-vdW-DF2": -1.5, "r²SCAN+rVV10": -2.3, "optB88-vdW": -1.45, "RPBE": 2.48, "range": "4.78 eV, 247% of their mean size (0.85 eV without RPBE)", "signs": "differ, but only by RPBE's"}, "clean": {"rev-vdW-DF2": -2.63, "r²SCAN+rVV10": -3.41, "optB88-vdW": -2.56, "RPBE": 0.2}}, "rise_of_the_top_from_the_clean_face_eV": {"rev-vdW-DF2": 1.13, "r²SCAN+rVV10": 1.11, "optB88-vdW": 1.11, "RPBE": 2.28, "range": "1.17 eV, 83% of their mean size (0.02 eV without RPBE)", "signs": "agree"}, "entrance": "PET-MAD pressed the molecule through the layer onto the slab and lifted it off in several ways, and DFT relaxed only the highest point of the lowest one or two, with the height of its centre held and springs that keep its bonds from stretching far, which can raise it. A point whose layer then moved by over 0.8 Å is passed over, so the easiest way in may be lower. It lay 4.9 Å from the slab, and at -0.18 eV against the free molecule in rev-vdW-DF2. So no clear barrier over the gas was seen, but the potential may hide one further in. The layer moved by up to 0.3 Å in that relaxation, so a point further in may lie higher.", "rates": {"about": "By transition-state theory, at kT/h over the highest in free energy of the top and the two sides, with no tunnelling, diffusion or count of equivalent paths. Where two fragments meet, a constant is per site, and is to be multiplied by both coverages. The adsorbate's atoms vibrate harmonically on a rigid slab, with imaginary modes and those under 50 cm⁻¹ raised to that, which understates the entropy of what is loosely bound. They leave out the layer's own vibrations and the entropy of its arrangements. The products apart have no energy here, so no rise to them is counted.", "°C": [200, 300, 400], "forward": {"rev-vdW-DF2_zero_point_change_to_the_top_eV": -0.17, "rev-vdW-DF2_prefactor_over_the_top_at_300_°C_per_s": "2.3e+13", "log10_rate_constant_per_s": {"rev-vdW-DF2": [4.7, 6.3, 7.4], "r²SCAN+rVV10": [4.2, 5.9, 7.1], "optB88-vdW": [3.4, 5.2, 6.5], "RPBE": [3.6, 5.4, 6.7], "range": [1.3, 1.1, 0.9], "range_without_RPBE": [1.3, 1.1, 0.9]}}, "from_the_gas": {"about": "Of an ideal gas that is trapped at every collision, and then either leaves or takes this step, on 15 sites a nm². It assumes a free way to where the path begins, which may be a ready hole in the layer, so the real chance may be orders of magnitude lower.", "collisions_per_site_and_s_at_10_Pa": [4200.0, 3800.0, 3500.0], "log10_chance_per_collision_if_the_way_in_is_free": {"rev-vdW-DF2": [0.0, 0.0, 0.0], "r²SCAN+rVV10": [0.0, 0.0, 0.0], "optB88-vdW": [0.0, 0.0, 0.0], "RPBE": [-30.7, -26.3, -23.2], "range": [30.7, 26.3, 23.2], "range_without_RPBE": [0.0, 0.0, 0.0]}}}, "in_rev-vdW-DF2": {"apart": {"Rh(hfac)(CO)2*": "Rh to 4 Rh; C to 1 Rh (×4)"}, "along_the_path": {"before": {"eV_against_the_top_on_the_structures_mesh": -0.98, "parting_C8–H9_Å": 1.1, "bonded": "Rh to 4 Rh; C to 1 Rh (×4)"}, "top": {"eV_against_the_top_on_the_structures_mesh": 0.0, "parting_C8–H9_Å": 1.72, "bonded": "Rh to 5 Rh; C to 1 Rh (×3); C to 2 Rh; H to 1 Rh"}, "after": {"eV_against_the_top_on_the_structures_mesh": -0.57, "parting_C8–H9_Å": 2.65, "bonded": "Rh to 5 Rh; C to 1 Rh (×3); C to 2 Rh; H to 2 Rh"}}, "at_the_top": {"bonds_to_the_slab_Å": {"Rh1–Rh(s)": [2.64, 2.77, 2.86, 2.87, 3.08], "C2–Rh(s)": [1.98], "C4–Rh(s)": [1.92], "C8–Rh(s)": [1.99, 2.17], "H9–Rh(s)": [1.61], "C10–Rh(s)": [2.19]}, "own_bonds_Å": {"Rh1–C2": 2.0, "C2–O3": 1.17, "Rh1–C4": 2.1, "C4–O5": 1.17, "Rh1–O6": 2.22, "O6–C7": 1.28, "C7–C8": 1.45, "C8–C10": 1.46, "Rh1–O11": 2.08, "C10–O11": 1.31, "C10–C12": 1.53, "C12–F13": 1.35, "C12–F14": 1.34, "C12–F15": 1.36, "C7–C16": 1.55, "C16–F17": 1.34, "C16–F18": 1.35, "C16–F19": 1.35}, "bader_charge_e": -0.61, "bader_charges_e": {"Rh1": 0.57, "C2": 0.89, "O3": -1.03, "C4": 0.85, "O5": -1.04, "O6": -1.05, "C7": 0.79, "C8": -0.18, "C10": 0.66, "O11": -0.96, "C12": 1.79, "F13": -0.61, "F14": -0.62, "F15": -0.64, "C16": 1.79, "F17": -0.63, "F18": -0.6, "F19": -0.63}, "work_function_eV": {"the_layer_alone": 6.59, "with_it": 6.62}, "wavenumbers_cm-1": "761i 38 41 45 57 62 66 74 93 101 105 119 125 140 179 182 216 218 235 248 261 291 317 327 356 375 382 387 427 434 443 456 466 476 489 505 560 577 605 633 653 714 780 851 1021 1069 1078 1095 1127 1144 1201 1228 1275 1363 1834 1872 1877", "to_the_nearest_spectators_Å": ["O3–O(l) 2.78", "C2–C(l) 2.80", "F14–O(l) 2.96"], "structure_Å": "Rh1 0.00 0.00 1.04; C2 -1.11 1.59 1.57; O3 -1.05 2.25 2.52; C4 1.78 1.10 1.17; O5 2.03 1.51 2.24; O6 1.25 -1.82 1.22; C7 0.54 -2.84 1.53; C8 -0.90 -2.89 1.37; H9 -1.53 -4.48 1.50; C10 -1.72 -1.91 2.09; O11 -1.10 -0.85 2.58; C12 -3.03 -2.26 2.80; F13 -2.74 -2.82 4.00; F14 -3.77 -1.16 3.01; F15 -3.77 -3.15 2.11; C16 1.27 -3.88 2.41; F17 0.59 -5.03 2.55; F18 1.42 -3.33 3.63; F19 2.50 -4.17 1.93; Rh(s) -0.21 1.60 -1.58; Rh(s) 0.33 -1.05 -1.62; Rh(s) 2.15 0.76 -0.68; Rh(s) -1.82 -1.55 -0.07; Rh(s) -2.30 1.18 0.04; Rh(s) -1.27 -4.21 -0.07; O(l) 0.10 4.55 1.44; C(l) -3.77 2.34 1.13; O(l) -5.92 0.09 1.42"}}, "notes": ["Rh(hfac)(CO)2* is bound differently on the clean face (Rh to 5 Rh; C to 1 Rh (×4); O to 1 Rh), so the two faces' values are of unlike states.", "In RPBE the reactant lies above the free molecule at this structure, so barriers and rates from that state mean little there."], "run_times": ["a search for a fragment's layers with the learned potential PET-MAD (192 atoms): 8,826 s on 16 vCPUs (AMD EPYC).", "anneals by molecular dynamics, and relaxations with a learned potential, and not DFT (140 atoms): 63 s on one shared H100.", "relaxations with a learned potential, and not DFT (140 atoms): 2 s on one shared H100.", "rev-vdW-DF2 relaxation of a slab in our DFT code, 4 runs (140 atoms): 772 to 2,329 s each on 16 vCPUs (AMD EPYC, Intel Xeon).", "rev-vdW-DF2 single point on a slab in our DFT code, with a search for lower electronic states, 3 runs (140 to 159 atoms): 108 to 2,141 s each on 16 vCPUs (AMD EPYC, Intel Xeon).", "a search for a fragment's poses with the learned potential PET-MAD (139 atoms): 3,197 s on 16 vCPUs (Intel Xeon).", "a search for a step's saddles with the learned potential PET-MAD, 2 runs (139 to 159 atoms): 2,335 to 2,450 s each on 16 vCPUs (AMD EPYC).", "a search for a fragment's poses among spectators with the learned potential PET-MAD (159 atoms): 1,804 s on 16 vCPUs (AMD EPYC).", "rev-vdW-DF2 search for a saddle and its ends in our DFT code, with the learned potential PET-MAD choosing the steps (159 atoms): 3,512 s on 16 vCPUs (AMD EPYC).", "r²SCAN+rVV10 single point on a slab in our DFT code, with a search for lower electronic states, 2 runs (140 to 159 atoms): 357 to 371 s each on 16 vCPUs (AMD EPYC).", "optB88-vdW single point on a slab in our DFT code, with a search for lower electronic states, 2 runs (140 to 159 atoms): 90 to 110 s each on 16 vCPUs (AMD EPYC).", "RPBE single point on a slab in our DFT code, with a search for lower electronic states, 2 runs (140 to 159 atoms): 170 to 207 s each on 16 vCPUs (Intel Xeon).", "rev-vdW-DF2 force constants of an adsorbate by finite differences in our DFT code, 4 runs (159 atoms): 1,554 to 3,098 s each on 16 vCPUs (AMD EPYC, Intel Xeon)."]}